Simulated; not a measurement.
{"property": "core-level binding energies and their shifts (XPS)", "surface": "amorphous SiO₂ with 4.1 Si–CH₃ per nm²", "species": "AlCl3 (aluminium trichloride), adsorbed whole. Its Al is bonded to 1 O of the surface.", "structure_from": "r²SCAN+rVV10 in our DFT code relaxed it, after a search with a learned potential. It's the lowest structure found in which the adsorbate stays whole, and its reactions, which may lead lower, weren't searched for. In that functional it lies at -1.33 eV from the clean slab and the free adsorbate.", "series": ["Core levels after adsorption of the methylaluminium chlorides on amorphous SiO₂ with 4.1 Si–CH₃ per nm², changing the number of Cl", "Core levels after adsorption of compounds of Al on amorphous SiO₂ with 4.1 Si–CH₃ per nm², changing the ligands", "Core levels after adsorption of AlCl3 on the metals, nitrides and oxides that meet in selective deposition, changing the surface", "Core levels after adsorption of AlCl3 on amorphous SiO₂, changing how the surface is ended"], "slab": "The slab was cut from a glass that the learned potential PET-MAD-S 1.6 quenched from the melt, and that r²SCAN+rVV10 relaxed to zero stress. Its lower part is held, and the cut bonds there are capped with H or OH. That potential chose which silanols to condense, and annealed the top, and r²SCAN+rVV10 then chose among several forms. CH₃ took the place of every silanol's OH, and one Si bears two. Here its cell has 54 O, 29 Si, 24 H, 6 C, Al and 3 Cl in all, on 1.45 nm², which makes 0.69 of the added species per nm². This is one patch of 1.5 nm² of one glass, whose sites differ from each other and from other patches'. It has strained small rings, and hollows about 5 Å deep. Its CH₃ are crowded, so taking one off can also release strain.", "definition": "A binding energy is the energy that takes one electron out of that atom's core shell, with the other electrons relaxed and the nuclei held, as in the main line of an X-ray photoelectron spectrum (XPS). It counts from the clean face's vacuum level, with the substrate's own lines held where they are on the clean face, as spectra are aligned in practice. A measured spectrum counts from the sample's Fermi level, and so lies several eV lower, so it's the distances between the lines here, the substrate's included, that compare with one. A shift is this line less the other, so that a positive one is a higher binding energy. Its initial-state part is the change in the depth of the shell's Kohn–Sham level without a hole, and its final-state part is the rest, which is negative where the hole is better screened. Satellites, multiplets and vibrations are left out.", "method": "Plane-wave PAW DFT in VASP 6.6.1, in r²SCAN, HSE06 and PBEsol, all on that one structure, with a cutoff of 450 eV, real-space projectors, Gaussian smearing of 0.05 eV, the Γ point, and the Coulomb kernel cut off across the vacuum. The PAW files are O, Si_GW, H, C, Al_GW and Cl_GW. Each energy is the difference of two self-consistent total energies, with and without the hole (ΔSCF). The hole is spherical and has no spin, and the rest of the core is frozen. The runs have no spin. The electron leaves the slab. Our own classical correction turns the thin slab, with a hole in every cell, into a thick solid with one hole. It treats the hole as a charge in a layered dielectric (after Komsa and Pasquarello, Phys. Rev. Lett. 110, 095505, 2013), whose permittivity is the slab's own answer to a field in r²SCAN. With a hole the bands' fillings are held, with few or no empty bands, so VASP's warnings of too few bands and of their order are expected. The energy is minimised until a step gains under 3 meV, or for at most 16 steps (twice, if those still gain over 30), in PBEsol from the ground state's orbitals, and then in each other functional from the last one's. That aims at the state which grows out of the ground state, though where the hole pulls an empty level down, electrons can drift into it. Charges are Bader's, from critic2, and count the hole's own. They're only a rough guide to a shift, since a hole makes its atom's basin swell, and the border between two atoms of one element moves easily. So a species' gain of Bader electrons overstates what the hole draws from the slab, most of all where its atom is bonded to the surface. A bond here is a distance within about 0.4 Å of the sum of two covalent radii.", "scale": "The calculation gives only differences, so each functional is made to match one measured line of each element, which no shift depends on: Al 2p3/2 at 72.7 eV from the Fermi level in aluminium (as given by Preobrajenski et al., 2021), with HSE06 made to match r²SCAN on AlCl3 gas instead; Cl 2p3/2 at 207.39 eV in HCl gas (as given by Beach, 1985); O 1s at 539.9 eV in H2O gas (as given by Ozaki et al., 2016); Si 2p3/2 at 107.1 eV in SiH4 gas (our estimate from the 107.3 eV that Ozaki et al., 2016 give for Si 2p, which we take for the doublet's centre). ", "known_errors": "Our lab check was on OH, water and small molecules on oxides, half of them on TiO₂. r²SCAN missed 14 measured shifts between two lines of one element in one sample by 0.30 eV on average, or 11% of their mean size (HSE06 by 0.31 eV and PBEsol by 0.29 eV), and by 1.1 at most, and had the right sign in 14 of the 14 of 0.2 eV or more. It missed 4 distances between lines of unlike elements by 0.34 eV on average, or 0.16% (HSE06 by 0.26 eV and PBEsol by 0.53 eV), and by 0.5 at most. That met our own marks. It had no case like this one, with such a species on this sort of substrate, so these values' errors may be larger. The scale of Al is set in a metallic crystal, and carries over to other materials less well. On such scales r²SCAN's binding energies of gases were off from measurements by -0.1 to +0.1 eV for Sn, -1.2 to -0.3 eV for Ti, -1.1 to -0.3 eV for Cr, +0.3 to +0.4 eV for Fe and +0.2 to +0.9 eV for Co (at most 0.3%), and no other element was tested. A distance between such a line and another element's has that error too, and shifts between like compounds should be surer. On the molecules by which we chose the PAW files, r²SCAN's shifts differed on average from those of all-electron PySCF, whose whole core relaxes, by 0.15 eV for Al (6%; 6 molecules; 0.09 eV in the final-state part alone), 0.09 eV for Cl (3%; 7 molecules; 0.03 eV in the final-state part alone), 0.03 eV for O (2%; 8 molecules; 0.05 eV in the final-state part alone) and 0.18 eV for Si (7%; 6 molecules; 0.11 eV in the final-state part alone). In tests on a few insulators and semiconductors, a line moved by 0.03 eV on average and 0.16 at most with the holes twice as far apart, at the same coverage (21 holes, in PBEsol); by 0.03 eV on average and 0.10 at most with a thicker slab (9 holes, in PBEsol); by 0.01 eV on average and 0.08 at most with a finer k-mesh (15 holes, in PBEsol); by 0.03 eV on average and 0.13 at most with a cutoff of 600 eV and exact projectors (9 holes, in r²SCAN). Between our thin slabs of one compound, the distance of the substrate's own lines from each other varies by up to about 0.4 eV (0.7 in SrTiO₃). No shift of a surface species from a free molecule was checked against measurements, and such a one also has the error of the face's vacuum level. The lines are for this coverage, and include the field of the species in the other cells. In three PBEsol tests outside metals, a quarter of the coverage moved a line by 0.14 to 0.37 eV, or 14 to 27% of the species' change to the vacuum level. A line also depends on its structure: bonds 0.02 Å shorter moved one molecule's Hf 4f by 0.22 eV.", "substrate": {"about": "Its own lines are of a hole on one atom near the clean slab's middle, which is only 5 Å under its outermost atoms, moved by their initial-state shifts to the mean of that element's atoms there.", "binding_energy_eV": {"Si 2p3/2": {"r²SCAN": 108.09, "HSE06": 108.1, "PBEsol": 107.83}, "O 1s": {"r²SCAN": 537.34, "HSE06": 537.28, "PBEsol": 537.31}}, "standard_deviation_of_those_atoms'_levels_in_r²SCAN_eV": {"Si": 0.22, "O": 0.18}, "electronic_permittivity_in_the_slab's_middle_in_r²SCAN": 2.3, "change_of_the_vacuum_level_from_the_clean_face's_in_r²SCAN_eV": 1.05}, "lines": [{"line": "Al 2p3/2", "atom": "Al1", "which_is": "Al in AlCl3, bonded to 3 Cl, and to O of the surface", "atoms_like_it_with_itself": 1, "bond_lengths_ang": {"Cl": [2.11, 2.11, 2.12], "surface O": [1.93]}, "height_over_the_clean_face's_outermost_heavy_atom_ang": 0.4, "binding_energy_eV": {"r²SCAN": 80.12, "HSE06": 80.08, "PBEsol": 79.84}, "shifts": [{"from": "free AlCl3's Al bonded to 3 Cl", "eV": {"r²SCAN": -2.52, "HSE06": -2.56, "PBEsol": -2.57}, "initial-state_part_in_r²SCAN_eV": -1.71, "final-state_part_in_r²SCAN_eV": -0.81}], "in_r²SCAN": {"bader_charge_without_and_with_the_hole_e": [2.41, 2.64], "species'_gain_of_bader_electrons_with_the_hole": 0.14, "correction_for_the_hole's_images_already_included_eV": 2.41}}, {"line": "Cl 2p3/2", "atom": "Cl2", "which_is": "Cl in AlCl3, bonded to Al", "atoms_like_it_with_itself": 3, "bond_lengths_ang": {"Al": [2.11]}, "height_over_the_clean_face's_outermost_heavy_atom_ang": 0.7, "binding_energy_eV": {"r²SCAN": 203.83, "HSE06": 203.81, "PBEsol": 203.83}, "shifts": [{"from": "free AlCl3's Cl bonded to Al", "eV": {"r²SCAN": -2.6, "HSE06": -2.61, "PBEsol": -2.61}, "initial-state_part_in_r²SCAN_eV": -1.84, "final-state_part_in_r²SCAN_eV": -0.76}], "in_r²SCAN": {"bader_charge_without_and_with_the_hole_e": [-0.81, 0.03], "species'_gain_of_bader_electrons_with_the_hole": 0.07, "range_of_the_like_atoms'_initial-state_shifts_from_this_one_eV": [-0.01, 0.04], "correction_for_the_hole's_images_already_included_eV": 2.42}}, {"line": "O 1s", "atom": "O3", "which_is": "surface O bonded to 2 Si, and to Al of the species", "atoms_like_it_with_itself": 1, "bond_lengths_ang": {"Si": [1.66, 1.7], "species Al": [1.93]}, "height_over_the_clean_face's_outermost_heavy_atom_ang": -1.5, "binding_energy_eV": {"r²SCAN": 538.47, "HSE06": 538.44, "PBEsol": 538.4}, "shifts": [{"from": "the substrate's own line", "eV": {"r²SCAN": 1.13, "HSE06": 1.16, "PBEsol": 1.09}, "initial-state_part_in_r²SCAN_eV": 1.21, "final-state_part_in_r²SCAN_eV": -0.08}], "in_r²SCAN": {"bader_charge_without_and_with_the_hole_e": [-1.66, -0.96], "correction_for_the_hole's_images_already_included_eV": 2.24}}], "agreement_of_the_functionals": {"shifts_whose_sign_they_agree_on": 3, "shifts_whose_sign_they_disagree_on": 0, "their_mean_span": "0.04 eV, or 2% of the shifts' mean size"}, "clean_face's_top_atoms'_binding_energies_in_r²SCAN_eV": ["O bonded to 2 Si, 1.6 Å deep: 537.11"], "structure": {"about": "In Å, with z along the outward normal. The atoms with lines are numbered, and the rest of the species and the slab's nearest atoms follow.", "cell_ang": [[12.048, 0.0, 0.0], [-0.184, 12.041, 0.0], [0.0, 0.0, 22.0]], "atoms": ["Al1 0.00 0.00 0.00", "Cl2 -1.73 1.17 0.29", "O3 0.38 0.16 -1.89", "Cl -0.09 -2.09 0.28", "Cl 1.67 0.85 0.98", "Si -0.80 -0.20 -3.02", "Si 1.87 0.68 -2.50", "O 1.82 2.21 -2.02", "O -1.91 -0.90 -2.10", "O -0.13 -1.26 -4.01", "O 1.70 0.67 -4.14", "O -1.30 1.18 -3.68", "H 3.17 -0.50 -0.81", "C 3.15 -0.48 -1.90", "H -4.06 2.27 -1.05", "H 2.80 3.53 0.37", "H 2.89 -1.47 -2.28", "H 2.56 -3.38 -1.28"]}, "run_times": ["the ground state of a slab in VASP, in PBEsol and then r²SCAN and then HSE06, with its answer to a field (117 atoms): 958 s on 16 vCPUs (Intel Xeon).", "a core hole of a slab in VASP, in PBEsol and then r²SCAN and then HSE06, 3 runs (117 atoms): 334 to 713 s each on 16 vCPUs (AMD EPYC, Intel Xeon)."]}